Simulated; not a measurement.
{"formula": "BiScUO6", "space_group": "P-31c", "property": "core-level binding energy in X-ray photoemission", "of": {"line": "U 4f7/2"}, "method": {"name": "HSE06 without the valence electrons' spin–orbit coupling, with a core electron taken out of one atom in a supercell of 54 atoms, and the valence electrons relaxed (ΔSCF)", "program": "dft", "known_error": "In our tests without moments, this calculation in HSE06 put 15 measured lines of elements past Ti too low by 0.4 to 2.8 eV, so only differences between one element's crystals should be set against measurements."}, "notes": ["The hole leaves the supercell charged. The DFT code adds 0.40 eV for its periodic images, with the electrons' permittivity of 5.1 to 5.7 that it gives in r²SCAN.", "Counted from the valence band's top, an energy tells as much of that top as of the atom's charge, and a spectrum that is counted from the Fermi level would lie higher.", "The energies are the calculation's own, with no measured line to set their scale. In the supercell, the DFT code's search for a lower state of the electrons was off. Satellites, vibrations and surfaces are left out.", "The remaining notes are on the crystal's structure and ground state.", "Where empty 5f levels set the gap, that in r²SCAN can be far narrower than a hybrid functional's, and we haven't tested it against measurement.", "With spin–orbit coupling a gap in r²SCAN is usually too narrow, so it needn't be nearer the real one than the gap without."], "structure": {"cell": {"a": 5.587, "c": 9.634}, "sites": [["Bi", "2b", 0, 0, 0], ["Sc", "2c", "1/3", "2/3", 0.25], ["U", "2d", "2/3", "1/3", 0.25], ["O", "12i", 0.0039, 0.3583, 0.6384]], "relaxed_in": "r²SCAN", "starting_structure": "a calculated one from the Alexandria database"}, "values": {"binding_energy_from_the_valence_band_top_eV": 377.06, "counted_from": "the valence band's top"}, "ground_state": {"method": "r²SCAN", "program": "dft", "energy_above_hull_meV_per_atom": 57, "magnetic_order": "none"}, "run_times": {"this_property": ["HSE06 single point (18 atoms, 48 k-points): 65 s on 16 vCPUs (Intel Xeon).", "r²SCAN DFPT permittivity and Born charges with their ground state (18 atoms, 75 k-points, 144-point k-mesh for the field's response in a reduced basis): 3.8 min on 16 vCPUs (Intel Xeon).", "pydefect, image-charge correction: 1 s on 4 vCPUs (AMD EPYC).", "HSE06 ΔSCF core-level binding energy from a ground state and a spin-polarised core-hole run (54 atoms, 16 k-points): 44 min on 16 vCPUs (Intel Xeon).", "r²SCAN single point (18 atoms, 48 k-points): 12 s on 4 vCPUs (Intel Xeon).", "r²SCAN ΔSCF core-level binding energy from a ground state and a spin-polarised core-hole run, with its final state rejected (54 atoms, 16 k-points): 4.3 min on 16 vCPUs (Intel Xeon).", "Together these used 14 vCPU-hours."]}}